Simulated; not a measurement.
{"formula": "CaMnO2", "space_group": "R-3m", "property": "effective masses", "method": {"name": "r²SCAN+U without spin–orbit coupling or phonons, as the bare bands' conductivity masses, averaged over each edge's carriers at 300 K", "program": "The DFT code and BoltzTraP2 26.3.1"}, "notes": ["A carrier's mass is the harmonic mean over directions.", "The distance to the next band is the least at one k-point, among the states within 0.1 eV of the edge.", "The masses are averaged over magnetic domains.", "The moments are held in their order, which a real crystal may have lost at 300 K. Another order, even of nearly the same energy, can halve or double a heavy mass.", "The magnetic cell is 4 times as large as the crystal's primitive cell. That folds the bands, so the next band can be the same one, brought from another wavevector.", "These masses can depend strongly on the U, and with the same U two codes differed by a quarter in one of our tests. Real carriers in such a crystal may hop as small polarons, which are left out.", "The remaining notes are on the crystal's structure and ground state.", "In our tests on oxides of divalent Mn or Ni, the gap in r²SCAN with a U was mostly too narrow, by up to 1.8 eV.", "r²SCAN+U can choose the wrong magnetic order, or give one to a crystal that really has none."], "caution": "Some of these results are doubtful; see the notes after them.", "values": {"electron_mass_mₑ": 0.38, "electron_masses_by_direction_mₑ": {"in the ab plane": 0.38, "along c": 0.4}, "electron_density_of_states_mass_mₑ": 0.38, "effective_density_of_conduction_states_at_300_K_per_cm3": 5.8e+18, "distance_to_the_next_conduction_band_of_its_spin_eV": 0.34, "hole_mass_mₑ": 6.4, "hole_masses_by_direction_mₑ": {"in the ab plane": 6.1, "along c": 7.2}, "hole_density_of_states_mass_mₑ": 6.9, "effective_density_of_valence_states_at_300_K_per_cm3": 4.5e+20, "distance_to_the_next_valence_band_of_its_spin_eV": 0.0}, "structure": {"cell": {"a": 3.277, "c": 15.836}, "sites": [["Ca", "3a", 0, 0, 0], ["Mn", "3b", 0, 0, 0.5], ["O", "6c", 0, 0, 0.2457]], "relaxed_in": "r²SCAN+U (U = 1.7 eV on Mn)", "starting_structure": "a calculated one from the Materials Project"}, "ground_state": {"method": "r²SCAN+U", "program": "dft", "energy_above_hull_meV_per_atom": 23, "magnetic_order": "antiferromagnetic"}, "notes_on_the_results": {"notes": ["The remaining notes are on the crystal's structure and ground state.", "In its magnetic order, a distortion shifts atoms by up to 0.02 Å, which is averaged out in the structure that is given."], "on_the_method": {"known_error": "We have no test on magnets or on bands as narrow as its holes', whose masses depend strongly on the functional and the U, and whose real carriers often hop as small polarons."}}, "run_times": {"this_property": ["r²SCAN+U single point with band energies, 5 runs (16 atoms, 216 k-points, spin-polarised): from 24 s (bands at 84 k-points) to 57 s (bands at 300 k-points) on 16 vCPUs (AMD EPYC), summing to 3.0 min.", "BoltzTraP2, band interpolation and Boltzmann transport (16 atoms, 12 bands, 537 irreducible k-points): 10 s on 4 vCPUs (Intel Xeon).", "Together these used 49 vCPU-minutes."]}}